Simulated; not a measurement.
{"material": "amorphous Hf₀.₈Mg₀.₂O₁.₈ on 4H-SiC", "family": "amorphous insulators on GaN and silicon carbide", "design": {"channel": "4H-SiC", "host": "Hf", "guest": "Mg", "share": 0.2, "nitrogen": 0}, "what": "one cell of amorphous Hf₀.₈Mg₀.₂O₁.₈", "formula": "Hf28Mg7O63", "method": "Quenched from the melt with the learned potential PET-MAD, which also gave the vibrations, and relaxed with its cell in r²SCAN (our DFT code). The gap with vibrations is from one snapshot, so its difference from the gap at rest is noisy. A gap is at Γ. It passes over one filled level for every 20 anions, and up to as many empty ones that are spread over fewer than ten atoms. The optical permittivity is from r²SCAN in VASP.", "check_against_measurements": {"summary": "Barriers for holes were compared with 18 photoemission values from three groups, mostly of simple oxides on GaN. A change of insulator within one group's values was 0.63 eV off, against 1.03 eV for predicting no change, but among the metal oxides alone it was hardly better than predicting no change. Barriers for electrons failed the same check (1.6 eV off, no better than no change), and oxynitrides, the interface's own dipole and the other properties are unchecked.", "properties": {"barrier for holes": {"bar": "missed, with an error in a change of 0.63 eV, where 0.5 was allowed and predicting no change gives 1.03", "least_change_taken_as_resolved": "0.65 eV"}}, "failed": {"barrier for electrons": "an error in a change of 1.63 eV, against a bar of 0.50 and 1.60 for predicting no change"}}, "known_limit": "Against 12 measured cases on GaN and SiC, ten of this method's conduction edges were within about 0.8 eV, as often high as low. MgO's was about 3 eV too low, and that of an oxide of Al and Ti 1.5 eV too high. So a change in the barrier for electrons between insulators was no better than predicting none.", "caveats": ["By our own rule, a cell is partly crystallised if its cations' strongest Bragg peak is over half a perfect crystal's. Glassy ones have 0.15 to 0.4 of it, and some lie between.", "The hybrid's gaps of these glasses can miss those of real films by about 2 eV either way. Silica's is 9.9 eV against a measured 8.9 (Afanas'ev and Stesmans, 2000), and MgO's barriers on GaN are 2.3 eV for holes and 0.1 for electrons, against a measured 1.2 and 2.8 (Supardan and colleagues, 2019)."], "quench_ps": 13.8, "partly_crystallised": false, "density_g_cm3": 7.999, "optical_permittivity_zz": 3.808, "gap_ev": {"r2scan": 4.66, "hse06": 5.727, "dielectric_dependent_pbe0": 6.595, "dielectric_dependent_pbe0_with_vibrations": 6.156}, "cations": {"Hf": {"anions_around": 6.071, "median_bond_angstrom": 2.085}, "Mg": {"anions_around": 4.714, "median_bond_angstrom": 2.033}}, "largest_force_left_ev_angstrom": 0.033, "structure_from_learned_potential": {"lattice_angstrom": [[10.847, 0.0, 0.0], [0.0, 10.847, 0.0], [0.0, 0.0, 10.847]], "sites_fractional": [["O", 0.3748, 0.4778, 0.8695], ["Hf", 0.2266, 0.7921, 0.8044], ["Hf", 0.8865, 0.2594, 0.5604], ["Hf", 0.1933, 0.3169, 0.485], ["O", 0.0866, 0.0455, 0.2837], ["O", 0.5687, 0.3852, 0.3838], ["O", 0.5323, 0.7071, 0.306], ["Hf", 0.6299, 0.0954, 0.164], ["Hf", 0.9529, 0.1781, 0.283], ["Mg", 0.6719, 0.8649, 0.9586], ["O", 0.653, 0.5004, 0.8434], ["O", 0.7317, 0.2946, 0.649], ["Hf", 0.0851, 0.478, 0.7484], ["Hf", 0.3225, 0.5273, 0.048], ["O", 0.7607, 0.6149, 0.3254], ["O", 0.504, 0.2732, 0.6251], ["O", 0.8498, 0.6937, 0.9449], ["O", 0.4689, 0.6536, 0.9849], ["Hf", 0.44, 0.3267, 0.2389], ["O", 0.8803, 0.3561, 0.2361], ["Hf", 0.8719, 0.1373, 0.9685], ["Hf", 0.6807, 0.8121, 0.3333], ["O", 0.0334, 0.3098, 0.6719], ["O", 0.6957, 0.5946, 0.6051], ["O", 0.4737, 0.0251, 0.752], ["Mg", 0.1971, 0.9716, 0.5347], ["O", 0.3967, 0.7503, 0.7146], ["O", 0.8232, 0.1223, 0.1496], ["O", 0.2663, 0.0867, 0.0587], ["Hf", 0.1891, 0.2422, 0.9984], ["O", 0.2389, 0.4068, 0.6544], ["O", 0.0267, 0.2935, 0.4206], ["Hf", 0.9957, 0.8466, 0.3479], ["O", 0.2258, 0.4908, 0.426], ["O", 0.6269, 0.2964, 0.1517], ["O", 0.3526, 0.9093, 0.1944], ["Hf", 0.1603, 0.6109, 0.2978], ["O", 0.8596, 0.3524, 0.9852], ["O", 0.3202, 0.981, 0.4124], ["O", 0.2706, 0.1974, 0.827], ["O", 0.6653, 0.7816, 0.1227], ["Hf", 0.1098, 0.1262, 0.7285], ["O", 0.0252, 0.9321, 0.5055], ["O", 0.5681, 0.0125, 0.0122], ["O", 0.826, 0.9656, 0.9394], ["Hf", 0.4137, 0.0634, 0.922], ["O", 0.4575, 0.1424, 0.2157], ["O", 0.9781, 0.592, 0.1739], ["Hf", 0.3922, 0.3355, 0.7529], ["O", 0.9302, 0.5458, 0.673], ["O", 0.7126, 0.5225, 0.1073], ["Mg", 0.6233, 0.1592, 0.7273], ["O", 0.1051, 0.4162, 0.9283], ["O", 0.3084, 0.6741, 0.1901], ["O", 0.465, 0.4916, 0.1696], ["O", 0.1187, 0.7969, 0.2247], ["O", 0.691, 0.994, 0.6511], ["O", 0.1705, 0.6391, 0.7091], ["Hf", 0.7222, 0.4355, 0.2779], ["O", 0.8898, 0.8041, 0.7212], ["O", 0.6391, 0.9834, 0.2992], ["O", 0.7241, 0.1974, 0.885], ["O", 0.2659, 0.7206, 0.4428], ["O", 0.1731, 0.4777, 0.1646], ["Hf", 0.8519, 0.6057, 0.5052], ["Hf", 0.5447, 0.8775, 0.6669], ["Hf", 0.8234, 0.6791, 0.1214], ["Mg", 0.7865, 0.645, 0.7747], ["O", 0.3437, 0.8913, 0.9263], ["Hf", 0.279, 0.0718, 0.2585], ["Mg", 0.9401, 0.8394, 0.89], ["O", 0.5039, 0.2517, 0.8839], ["Hf", 0.9955, 0.4262, 0.0975], ["O", 0.1743, 0.9488, 0.7133], ["Hf", 0.2352, 0.8169, 0.0751], ["O", 0.855, 0.835, 0.2355], ["Hf", 0.6159, 0.4186, 0.5677], ["O", 0.3332, 0.3277, 0.0758], ["O", 0.9316, 0.1005, 0.6723], ["Hf", 0.3909, 0.8126, 0.3552], ["O", 0.0449, 0.1474, 0.9034], ["O", 0.2292, 0.6681, 0.9591], ["O", 0.105, 0.8582, 0.9425], ["O", 0.2918, 0.254, 0.3382], ["O", 0.4639, 0.5063, 0.6489], ["O", 0.8121, 0.8051, 0.4738], ["Mg", 0.2978, 0.5911, 0.5762], ["O", 0.0595, 0.2488, 0.1306], ["O", 0.5332, 0.8455, 0.4872], ["O", 0.0113, 0.6689, 0.4119], ["Hf", 0.8627, 0.9356, 0.6074], ["Hf", 0.6746, 0.3625, 0.964], ["Hf", 0.5035, 0.6152, 0.8128], ["O", 0.2039, 0.1516, 0.5717], ["O", 0.8022, 0.4236, 0.4635], ["O", 0.848, 0.1341, 0.429], ["O", 0.6282, 0.7685, 0.8002], ["Mg", 0.5474, 0.6467, 0.1405]]}, "structure_after_r2scan": {"lattice_angstrom": [[11.022, -0.197, -0.163], [-0.197, 10.817, 0.152], [-0.163, 0.152, 10.761]], "sites_fractional": [["O", 0.3688, 0.4804, 0.8725], ["Hf", 0.2254, 0.7882, 0.805], ["Hf", 0.8875, 0.2589, 0.5536], ["Hf", 0.1924, 0.3133, 0.4855], ["O", 0.0843, 0.0441, 0.2823], ["O", 0.5761, 0.3853, 0.3885], ["O", 0.5353, 0.7143, 0.306], ["Hf", 0.626, 0.0987, 0.1704], ["Hf", 0.9512, 0.173, 0.2799], ["Mg", 0.6707, 0.8746, 0.959], ["O", 0.6454, 0.5001, 0.8426], ["O", 0.7365, 0.2926, 0.6402], ["Hf", 0.0901, 0.4738, 0.7439], ["Hf", 0.3178, 0.528, 0.0525], ["O", 0.7623, 0.6138, 0.3181], ["O", 0.5081, 0.2782, 0.6409], ["O", 0.8539, 0.6909, 0.9401], ["O", 0.4661, 0.6562, 0.9886], ["Hf", 0.4416, 0.3249, 0.2454], ["O", 0.8815, 0.3518, 0.2324], ["Hf", 0.8684, 0.1428, 0.9664], ["Hf", 0.6915, 0.8094, 0.3161], ["O", 0.0394, 0.3086, 0.6606], ["O", 0.7062, 0.5914, 0.6025], ["O", 0.4813, 0.0331, 0.7625], ["Mg", 0.1944, 0.9731, 0.5374], ["O", 0.3951, 0.7555, 0.7255], ["O", 0.8155, 0.1206, 0.1464], ["O", 0.2586, 0.0831, 0.0616], ["Hf", 0.1841, 0.2383, 0.9987], ["O", 0.2445, 0.4036, 0.6555], ["O", 0.0287, 0.2836, 0.4151], ["Hf", 0.0021, 0.8506, 0.3422], ["O", 0.2177, 0.4884, 0.4267], ["O", 0.6268, 0.2978, 0.1587], ["O", 0.3538, 0.9128, 0.1979], ["Hf", 0.1579, 0.6125, 0.2969], ["O", 0.8567, 0.3559, 0.9794], ["O", 0.3133, 0.9756, 0.4157], ["O", 0.2709, 0.1968, 0.8318], ["O", 0.6716, 0.7778, 0.1175], ["Hf", 0.1086, 0.1211, 0.7285], ["O", 0.0227, 0.9342, 0.5033], ["O", 0.567, 0.0132, 0.0199], ["O", 0.8269, 0.9689, 0.9348], ["Hf", 0.4135, 0.0675, 0.9279], ["O", 0.4557, 0.1413, 0.2184], ["O", 0.9765, 0.5886, 0.1729], ["Hf", 0.3938, 0.3391, 0.761], ["O", 0.9387, 0.544, 0.6699], ["O", 0.7111, 0.5195, 0.104], ["Mg", 0.6298, 0.1576, 0.7207], ["O", 0.1055, 0.4146, 0.9264], ["O", 0.3045, 0.6737, 0.1895], ["O", 0.4601, 0.4928, 0.1769], ["O", 0.1231, 0.8004, 0.2246], ["O", 0.6915, 0.9957, 0.6474], ["O", 0.1764, 0.6357, 0.7042], ["Hf", 0.7298, 0.4311, 0.2789], ["O", 0.884, 0.8077, 0.7144], ["O", 0.6404, 0.9795, 0.3035], ["O", 0.7174, 0.1979, 0.8843], ["O", 0.2711, 0.7134, 0.4396], ["O", 0.1681, 0.4774, 0.1657], ["Hf", 0.8599, 0.6071, 0.5037], ["Hf", 0.5412, 0.8851, 0.6744], ["Hf", 0.8271, 0.6756, 0.1158], ["Mg", 0.7822, 0.6491, 0.7719], ["O", 0.3405, 0.896, 0.9273], ["Hf", 0.2786, 0.07, 0.2609], ["Mg", 0.9383, 0.8454, 0.8849], ["O", 0.4997, 0.2604, 0.9065], ["Hf", 0.9953, 0.425, 0.0937], ["O", 0.1693, 0.9465, 0.7157], ["Hf", 0.2357, 0.8194, 0.0752], ["O", 0.8635, 0.835, 0.2246], ["Hf", 0.6176, 0.4217, 0.5728], ["O", 0.3234, 0.3273, 0.0859], ["O", 0.9335, 0.0986, 0.6655], ["Hf", 0.3961, 0.8136, 0.3598], ["O", 0.0393, 0.1489, 0.8981], ["O", 0.2275, 0.6683, 0.9592], ["O", 0.104, 0.8531, 0.9401], ["O", 0.2965, 0.2512, 0.3457], ["O", 0.4668, 0.5104, 0.6502], ["O", 0.8145, 0.804, 0.464], ["Mg", 0.2996, 0.5858, 0.5757], ["O", 0.0503, 0.2437, 0.1235], ["O", 0.5184, 0.8469, 0.5011], ["O", 0.0146, 0.6718, 0.4107], ["Hf", 0.8567, 0.9383, 0.5948], ["Hf", 0.6711, 0.3621, 0.9656], ["Hf", 0.4993, 0.6189, 0.8177], ["O", 0.2083, 0.1499, 0.5772], ["O", 0.8165, 0.4256, 0.4589], ["O", 0.8433, 0.1302, 0.4253], ["O", 0.6287, 0.7702, 0.8019], ["Mg", 0.5504, 0.6436, 0.1435]]}, "run_times": ["r²SCAN and HSE06 on the channel's crystal in our DFT code (8 atoms): 8 s on 16 vCPUs (Intel Xeon).", "melt, quench and vibrations of the glass with PET-MAD, 6 runs (98 atoms): 1,162 to 2,651 s each on 4 vCPUs (AMD EPYC, Intel Xeon).", "r²SCAN relaxation of the glass in our DFT code, 6 runs (98 atoms): 187 to 298 s each on 16 vCPUs (AMD EPYC).", "levels of the glass in our DFT code, once with HSE06 and twice with dielectric-dependent PBE0, 6 runs (98 atoms): 358 to 426 s each on 16 vCPUs (AMD EPYC).", "melt and quench of the insulator on the channel with PET-MAD, 10 runs (278 atoms): 808 to 1,559 s each on 16 vCPUs (AMD EPYC, Intel Xeon).", "r²SCAN relaxation of the stack in our DFT code, 10 runs (374 atoms): 238 to 761 s each on 16 vCPUs (AMD EPYC, Intel Xeon)."]}